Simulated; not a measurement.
{"formula": "Ag2Ni2TeO6", "space_group": "C2/m", "property": "band gap and magnetic moments under pressure", "method": {"name": "r²SCAN+U (U = 2.4 eV on Ni), from cells of slightly less and more volume with the shape and atoms relaxed, at 0 K", "program": "dft", "known_error": "In our tests of r²SCAN on nine mostly stiff crystals without moments, the gap's dE/d ln V was on average 1.0 eV from the measured one and its dE/dP 7 meV per GPa, though a soft crystal's error per GPa can be many times that, and those tests say nothing of a magnet's slopes."}, "notes": ["The slopes leave out spin–orbit coupling, which can change them.", "The remaining notes are on the crystal's structure and ground state.", "In our tests on oxides of divalent Mn or Ni, the gap in r²SCAN with a U was mostly too narrow, by up to 1.8 eV.", "r²SCAN+U can choose the wrong magnetic order, or give one to a crystal that really has none."], "caution": "Some of these results are doubtful; see the notes after them.", "values": {"gap_slope_with_pressure_meV_per_GPa": 22.6, "gap_slope_with_log_volume_eV": -2.46, "least_direct_gap_slope_with_log_volume_eV": -3.06, "log_moment_slope_with_log_volume": 0.04, "hydrostatic_bulk_modulus_GPa": 109}, "structure": {"cell": {"a": 5.278, "b": 9.008, "c": 6.411, "beta": 115.6}, "sites": [["Ag", "4g", 0, 0.3169, 0], ["Ni", "4h", 0, 0.3343, 0.5], ["Te", "2c", 0, 0, 0.5], ["O", "4i", 0.4061, 0, 0.6858], ["O", "8j", 0.0629, 0.158, 0.3205]], "relaxed_in": "r²SCAN+U (U = 2.4 eV on Ni)", "starting_structure": "a calculated one from the Alexandria database"}, "ground_state": {"method": "r²SCAN+U", "program": "dft", "energy_above_hull_meV_per_atom": 19, "band_gap_eV": 0.88, "band_gap_with_spin_orbit_eV": 0.86, "magnetic_order": "antiferromagnetic"}, "notes_on_the_results": {"notes": ["With 2% less and more volume (steps of 0.02 in ln V), and the shape and atoms relaxed, in the same magnetic order, the pressure changes by +2.32 and −2.04 GPa, which is a bulk modulus of 109 GPa. Each 1% of volume changes a by 0.35%, b by 0.15% and c by −0.01%, and the angles too.", "The r²SCAN+U gap changes by +52 meV when squeezed and by −46 meV when stretched, so dE/d ln V is −2.46 eV and dE/dP is 22.6 meV per GPa.", "The least direct gap changes by +62 meV when squeezed and by −61 meV when stretched, so its dE/d ln V is −3.06 eV and its dE/dP is 28.1 meV per GPa.", "The integral of the spin density's size, which is 0.36 μB per atom, changes by −0.08% when squeezed and by +0.07% when stretched, so d ln m/d ln V is 0.04.", "In this method a strain lowers the structure's energy, so it is mechanically unstable, and these results are for it with its symmetry kept."]}, "run_times": {"this_property": ["r²SCAN+U relaxation in a fixed cell, 7 runs (22 atoms, 147 k-points, spin-polarised): from 39 s (2 steps) to 67 s (5 steps) on 16 vCPUs (AMD EPYC), summing to 6.0 min.", "r²SCAN+U single point with band energies, 3 runs (22 atoms, 147 k-points, spin-polarised): from 30 s (bands at 62 k-points) to 41 s (bands at 53 k-points) on 16 vCPUs (AMD EPYC), summing to 1.7 min.", "Together these used 2.1 vCPU-hours."]}}